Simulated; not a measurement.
{"series": "The ions of SiHₙ(NHtBu)2, in the gas", "what_changes": "the number of H ligands, n", "about": "These values are gathered from the members' own records, and the series may have further members that aren't given here. A pair of members is compared in the methods that have both. The methods disagree on it if two put it in opposite orders, each by more than any stated margin, and it's otherwise too close to tell if one is within that margin. Signs are counted likewise. A percentage is null where the mean size is within the margin. Agreement between methods doesn't show that they're right.", "quantities": [{"quantity": "the vertical ionisation energy, in eV", "methods_and_checks": ["Single points in PySCF, in a triple-zeta basis with diffuse functions (quadruple zeta for CCSD(T)), on ωB97X-D3(BJ) structures, with a shared spin–orbit shift and, unless the value is vertical, zero-point energy. A member may never have been made. The check that follows covers only the members that are marked as within it. On 58 measured vertical ionisation energies of main-group molecules (all closed-shell, and mostly halides, hydrides and organics), ωB97M-V is off by a mean of 0.14 eV (1.3%), which passes the limit of 3% that was set beforehand, as do its trends."], "members": [{"member": "Si(NHtBu)2", "ωB97M-V": 8.08, "PBE0-D3(BJ)": 7.84, "r²SCAN-D4": 7.7, "B2GP-PLYP-D3(BJ)": 7.93}, {"member": "SiH(NHtBu)2", "ωB97M-V": 6.54, "PBE0-D3(BJ)": 6.62, "r²SCAN-D4": 6.59, "B2GP-PLYP-D3(BJ)": 6.53}, {"member": "SiH2(NHtBu)2", "ωB97M-V": 8.42, "PBE0-D3(BJ)": 7.99, "r²SCAN-D4": 7.75, "B2GP-PLYP-D3(BJ)": 8.22}], "agreement": {"margin": 0.05, "all methods": {"on_each_member's_sign": {"agree": 3, "disagree": 0}, "on_each_pair's_order": {"agree": 2, "disagree": 0, "too_close_to_tell": 1}}, "PBE0-D3(BJ) against ωB97M-V": {"on_each_member's_sign": {"agree": 3, "disagree": 0}, "on_each_pair's_order": {"agree": 3, "disagree": 0}, "mean_difference": -0.197, "mean_absolute_difference_as_percent_of_the_mean_size": 3.3, "mean_absolute_difference_in_changes_between_members_as_percent_of_their_mean_size": 27.1}, "r²SCAN-D4 against ωB97M-V": {"on_each_member's_sign": {"agree": 3, "disagree": 0}, "on_each_pair's_order": {"agree": 2, "disagree": 0, "too_close_to_tell": 1}, "mean_difference": -0.333, "mean_absolute_difference_as_percent_of_the_mean_size": 4.8, "mean_absolute_difference_in_changes_between_members_as_percent_of_their_mean_size": 38.3}, "B2GP-PLYP-D3(BJ) against ωB97M-V": {"on_each_member's_sign": {"agree": 3, "disagree": 0}, "on_each_pair's_order": {"agree": 3, "disagree": 0}, "mean_difference": -0.12, "mean_absolute_difference_as_percent_of_the_mean_size": 1.6, "mean_absolute_difference_in_changes_between_members_as_percent_of_their_mean_size": 10.1}}}, {"quantity": "the adiabatic ionisation energy, in eV", "methods_and_checks": ["Single points in PySCF, in a triple-zeta basis with diffuse functions (quadruple zeta for CCSD(T)), on ωB97X-D3(BJ) structures, with a shared spin–orbit shift and, unless the value is vertical, zero-point energy. A member may never have been made. Each ion has the lowest form that any start reached. Other isomers weren't searched for, and may lie lower. The check that follows covers only the members that are marked as within it. On 34 measured adiabatic ionisation energies of main-group molecules (mostly small hydrides, halides and alkyls, and none of Ga, In, Sn or Zn), ωB97M-V is off by a mean of 0.16 eV (1.6%), which passes the limit of 3% that was set beforehand, as do its trends."], "members": [{"member": "Si(NHtBu)2", "ωB97M-V": 7.45, "PBE0-D3(BJ)": 7.19, "r²SCAN-D4": 7.09, "B2GP-PLYP-D3(BJ)": 7.29}, {"member": "SiH(NHtBu)2", "ωB97M-V": 5.1, "PBE0-D3(BJ)": 5.25, "r²SCAN-D4": 5.29, "B2GP-PLYP-D3(BJ)": 5.11}, {"member": "SiH2(NHtBu)2", "ωB97M-V": 7.97, "PBE0-D3(BJ)": 7.72, "r²SCAN-D4": 7.57, "B2GP-PLYP-D3(BJ)": 7.93}], "agreement": {"margin": 0.05, "all methods": {"on_each_member's_sign": {"agree": 3, "disagree": 0}, "on_each_pair's_order": {"agree": 3, "disagree": 0}}, "PBE0-D3(BJ) against ωB97M-V": {"on_each_member's_sign": {"agree": 3, "disagree": 0}, "on_each_pair's_order": {"agree": 3, "disagree": 0}, "mean_difference": -0.12, "mean_absolute_difference_as_percent_of_the_mean_size": 3.2, "mean_absolute_difference_in_changes_between_members_as_percent_of_their_mean_size": 14.3}, "r²SCAN-D4 against ωB97M-V": {"on_each_member's_sign": {"agree": 3, "disagree": 0}, "on_each_pair's_order": {"agree": 3, "disagree": 0}, "mean_difference": -0.19, "mean_absolute_difference_as_percent_of_the_mean_size": 4.6, "mean_absolute_difference_in_changes_between_members_as_percent_of_their_mean_size": 20.6}, "B2GP-PLYP-D3(BJ) against ωB97M-V": {"on_each_member's_sign": {"agree": 3, "disagree": 0}, "on_each_pair's_order": {"agree": 3, "disagree": 0}, "mean_difference": -0.0633, "mean_absolute_difference_as_percent_of_the_mean_size": 1.0, "mean_absolute_difference_in_changes_between_members_as_percent_of_their_mean_size": 5.9}}}, {"quantity": "the peak of the total cross section for ionisation by electrons, in Å²", "methods_and_checks": ["The binary-encounter-Bethe (BEB) model, on PySCF's Hartree–Fock orbitals with its threshold moved to DFT's ionisation energy, or on G₀W₀'s levels from ωB97X-D3(BJ). Both have core potentials beyond Ne. On 13 measured peak cross sections of main-group molecules (etchants, CO2 and halides of Si, Ga, Ge and Sn), BEB on Hartree–Fock's levels is off by a mean of 1.54 Å² (20.6%), and it misses the limits that were set beforehand (20% in values, 50% in their differences, and 85% of those with the right sign). On those 13, BEB on G₀W₀'s levels is off by 22.7%, and misses the limits too. On 7 more (alcohols, oxides of nitrogen and C2H2), which are too few to judge, the two are off by 12.5% and 20.6%, or 16.1% and 19.5% with a rough value for SiMe4."], "members": [{"member": "Si(NHtBu)2", "BEB on Hartree–Fock's levels": 28.7, "BEB on G₀W₀'s levels": 32.5}, {"member": "SiH(NHtBu)2", "BEB on Hartree–Fock's levels": 28.9, "BEB on G₀W₀'s levels": 32.8}, {"member": "SiH2(NHtBu)2", "BEB on Hartree–Fock's levels": 28.9, "BEB on G₀W₀'s levels": 32.7}], "agreement": {"BEB on G₀W₀'s levels against BEB on Hartree–Fock's levels": {"on_each_member's_sign": {"agree": 3, "disagree": 0}, "on_each_pair's_order": {"agree": 2, "disagree": 0, "too_close_to_tell": 1}, "mean_difference": 3.83, "mean_absolute_difference_as_percent_of_the_mean_size": 13.3, "mean_absolute_difference_in_changes_between_members_as_percent_of_their_mean_size": 50.0}}}, {"quantity": "the mean static electronic polarisability, in Å³", "methods_and_checks": ["ωB97M-V without its VV10 term, in PySCF, with all electrons in x2c-TZVPPall and diffuse functions. The polarisability is the electronic part alone, from the dipole in small static fields. The check that follows covers only the members that are marked as within it. On 16 measured polarisabilities (of hydrides, halides, three metallocenes and OsO4), ωB97M-V is off by a mean of 0.31 Å³ (3.6%), which passes the limit of 6% that was set beforehand, as do its trends."], "members": [{"member": "Si(NHtBu)2", "ωB97M-V": 22.4}, {"member": "SiH(NHtBu)2", "ωB97M-V": 22.4}, {"member": "SiH2(NHtBu)2", "ωB97M-V": 21.2}]}]}